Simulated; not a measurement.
{"formula": "V6PdPt", "space_group": "Pm-3", "property": "relaxed structure and formation energy", "method": {"name": "r²SCAN", "program": "dft", "known_error": "On magnetic metals in our tests, it missed measured formation enthalpies by 0.08 eV per atom and volumes by 2% on average. Its competing phases and elements may have used any of our builds. Put on one zero, their energies agreed within 0.13 meV per atom in nine of ten, but about one magnetic run in fifty ended in another state."}, "notes": ["A learned potential took the relaxation's first steps, and DFT finished it. No distortion of lower symmetry was looked for, except any that an order of spins or orbitals brings, so the crystal may be unstable against one.", "The values with spin–orbit coupling rest on a further run, with no atom moved and the spins started along c. All the others leave it out.", "The hull is built from a list of measured and predicted phases of these elements, in the same method. Most of those were relaxed by a learned potential and then loosely by DFT, which in a few left the potential's cell as it was.", "In our tests the cohesive energies of 22 transition metals missed by 0.4 eV per atom on average, and a compound carries its elements' errors in proportion.", "The states at the Fermi level are averaged over about 0.1 eV.", "The formation energy is relative to bcc V, fcc Pd (ferromagnetic in r²SCAN, unlike the real metal; the moments lower that metal by about 10 meV per Pd atom) and fcc Pt.", "Our list of phases has no other structure of this formula, so none was compared.", "r²SCAN can give a metal moments that are too large, or that the real one lacks, and can choose the wrong order."], "structure": {"cell": {"a": 4.796}, "sites": [["V", "6f", 0.2507, 0, 0.5], ["Pd", "1a", 0, 0, 0], ["Pt", "1b", 0.5, 0.5, 0.5]], "relaxed_in": "r²SCAN", "before_relaxation": {"source": "a calculated one from the Open Quantum Materials Database", "space_group": "Pm-3", "cell": {"a": 4.79}, "sites": [["V", "6f", 0.2512, 0, 0.5], ["Pd", "1a", 0, 0, 0], ["Pt", "1b", 0.5, 0.5, 0.5]]}}, "values": {"formation_energy_eV_per_atom": -0.325, "energy_above_hull_meV_per_atom": 27, "cohesive_energy_eV_per_atom": 5.05, "band_gap_eV": 0.0, "states_at_fermi_level_per_eV_per_atom": 0.98, "unenhanced_sommerfeld_coefficient_mJ_per_K2_per_mol_of_atoms": 2.3, "density_g_per_cm3": 9.14, "volume_Å3_per_atom": 13.79, "magnetic_order": "antiferromagnetic", "kind_of_order_is_decided_in_this_method": true, "net_moment_μB_per_formula_unit": 0.0, "formation_energy_with_spin_orbit_eV_per_atom": -0.331, "band_gap_with_spin_orbit_eV": 0.0, "states_at_fermi_level_with_spin_orbit_per_eV_per_atom": 0.99, "dimensions_of_bonding": 3, "is_polar": false, "nearest_neighbours_Å": {"V–V": 2.39, "V–Pd": 2.68, "V–Pt": 2.68}, "neighbours": {"V": "10 V (1 at 2.39, 1 at 2.40 and 8 at 2.94 Å), 2 Pt at 2.68 Å and 2 Pd at 2.68 Å", "Pd": "12 V at 2.68 Å [icosahedron]", "Pt": "12 V at 2.68 Å [icosahedron]"}, "lowest_mixture_of_other_formulas": [{"formula": "V13Pt3", "space_group": "Fm-3", "share_of_atoms": 0.667, "formation_energy_eV_per_atom": -0.419, "structure_is_from": "our own calculations"}, {"formula": "V3Pd2", "space_group": "I4/mmm", "share_of_atoms": 0.298, "formation_energy_eV_per_atom": -0.228, "structure_is_from": "OQMD"}, {"formula": "V5Pd", "space_group": "C2/m", "share_of_atoms": 0.036, "formation_energy_eV_per_atom": -0.126, "structure_is_by_analogy": true}], "energy_above_that_mixture_meV_per_atom": 27}, "notes_on_the_results": {"notes": ["The relaxed crystal is itself among the listed phases, one from OQMD."]}, "run_times": {"relaxation_and_ground_state": ["The learned potential PET-OMat, first guess at the structure, which DFT may not use (8 atoms): 8 s on 4 vCPUs (Intel Xeon).", "r²SCAN single point (8 atoms, 5×5×5 k-mesh, spin-polarised): 9 s on 4 vCPUs (AMD EPYC).", "r²SCAN relaxation, 3 runs (8 atoms, 432 k-points, spin-polarised): from 9 s (4 steps) to 35 s (5 steps) on 16 vCPUs (AMD EPYC), summing to 54 s.", "r²SCAN single point, 10 runs (8 atoms): from 6 s (432 k-points, light settings) to 33 s (432 k-points, spin-polarised, light settings) on 4 vCPUs (AMD EPYC), summing to 3.2 min.", "r²SCAN single point, 10 runs (spin-polarised): from 11 s to 48 s (both of those: 8 atoms, 432 k-points, light settings) on 16 vCPUs (AMD EPYC), summing to 4.2 min.", "r²SCAN single point with band energies (8 atoms, 880 k-points, bands at 524 k-points, spin-polarised): 60 s on 16 vCPUs (AMD EPYC).", "r²SCAN single point with density of states (8 atoms, 180 k-points, 1,440-point k-mesh for the density of states, spin-polarised): 33 s on 16 vCPUs (AMD EPYC).", "r²SCAN+SOC single point with density of states (8 atoms, 180 k-points, 1,440-point k-mesh for the density of states): 1.7 min on 16 vCPUs (AMD EPYC).", "Together these used 2.5 vCPU-hours."]}}